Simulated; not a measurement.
{"formula": "CsMg3ZnAs3", "space_group": "Pmm2", "property": "orbital make-up of the electronic states", "method": {"name": "r²SCAN+rVV10, with Löwdin's projections of the states", "program": "our DFT code", "known_error": "In our tests on 61 crystals, our DFT code and VASP agreed within 0.05 eV on a centre and 1 point on a share nine times in ten, but another choice of orbitals often changes a share by 10 to 60% of itself, and typically moves a centre by 0.1 eV, or by 0.3 for an early metal's d and 0.7 for a metal's p."}, "notes": ["Our DFT code projects the states on free atoms' orbitals, made orthogonal by Löwdin's method, and our own script averages over energy, so counts and shares are approximate.", "A shell's centre is the mean energy of the middle 80% of its filled states, over all its element's atoms, and its marks are the means around their 10% and 90% points. Its count includes its share of the bonds, so a formally empty shell has one too.", "In our tests against measurement (in arXiv:1505.05245 and arXiv:2007.11150), r²SCAN put the d states of Zn and Cd 1.6 to 3.2 eV too high.", "Energies are from the valence-band top, and states are counted down to −17 eV. A shell may have gaps between its marks, so its centre is a mean and needn't be a level. Weight in a distant band can pull a mark far out, and the centre too.", "The shares of the highest filled and the lowest empty state are means over any states that are degenerate with them. Those within 0.3 eV can differ, since a flatter band nearby can outweigh that state.", "The empty d shell of Cs isn't projected on, so the other atoms' shares take in part of that weight.", "These states are calculated without spin–orbit coupling, which would split Cs 5p.", "The remaining notes are on the crystal's structure and ground state.", "The gap in r²SCAN+rVV10 is typically 20 to 30% too narrow, by our tests."], "caution": "Some of these results are doubtful; see the notes after them.", "values": {"filled_shells": {"Cs 5p": {"electrons_per_atom": 6.0, "centre_eV": -8.52, "lower_mark_eV": -8.8, "upper_mark_eV": -8.3}, "Zn 3d": {"electrons_per_atom": 10.0, "centre_eV": -6.88, "lower_mark_eV": -7.0, "upper_mark_eV": -6.7}, "As 4s": {"electrons_per_atom": 1.8, "centre_eV": -10.08, "lower_mark_eV": -11.0, "upper_mark_eV": -6.4}, "As 4p": {"electrons_per_atom": 4.9, "centre_eV": -1.81, "lower_mark_eV": -4.2, "upper_mark_eV": -0.4}}, "shares_within_0.3_eV_of_the_valence_band_top_percent": {"As 4p": 94, "Zn 3d": 1, "the rest": 5}, "shares_within_0.3_eV_of_the_conduction_band_bottom_percent": {"As 4p": 6, "As 4s": 3, "the rest": 91}, "shares_of_the_highest_filled_state_percent": {"As 4p": 95, "Zn 3d": 1, "the rest": 4}, "shares_of_the_lowest_empty_state_percent": {"As 4s": 2, "the rest": 98}}, "structure": {"cell": {"a": 4.307, "b": 4.444, "c": 10.658}, "sites": [["Cs", "1a", 0, 0, 0], ["Mg", "1b", 0, 0.5, 0.3499], ["Mg", "1c", 0.5, 0, 0.341], ["Mg", "1c", 0.5, 0, 0.6544], ["Zn", "1b", 0, 0.5, 0.6621], ["As", "1a", 0, 0, 0.5022], ["As", "1d", 0.5, 0.5, 0.2159], ["As", "1d", 0.5, 0.5, 0.7822]], "relaxed_in": "r²SCAN+rVV10", "starting_structure": "a calculated one from the Open Quantum Materials Database"}, "ground_state": {"method": "r²SCAN+rVV10", "program": "our DFT code", "energy_above_hull_meV_per_atom": 6, "magnetic_order": "none"}, "notes_on_the_results": {"notes": ["The highest energy at which Cs 5p holds most of the states is −8.21 eV, and the next band begins 1.20 eV above that.", "The rest of the states lies in shells that aren't named, such as most elements' outer s, or in no orbital, as between the atoms. At the conduction-band bottom it is so large that the named shells are a poor description. Most metals' empty p shells aren't projected on, so their neighbours' counts and shares take in part of that weight."]}, "run_times": {"this_property": ["Our DFT code, r²SCAN+rVV10 single point with density of states (8 atoms, 108 k-points, 1,014-point k-mesh for the density of states): 37 s on 16 vCPUs (Intel Xeon)."]}}